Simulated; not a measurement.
{"formula": "Lu2NiGeO6", "space_group": "R-3", "property": "band gap", "method": {"name": "HSE06, without phonons or spin–orbit coupling", "program": "dft", "known_error": "In our tests on 44 magnetic insulators of 3d metals, HSE06 missed the measured gap, mostly an edge of absorption, by 0.7 eV on average, and was usually too wide."}, "notes": ["Whether the gap is direct is judged in the zone of the magnetic cell, which is twice as large as the crystal's primitive cell and folds its bands.", "Excitations within a partly filled d shell can absorb light far below this gap.", "The remaining notes are on the crystal's structure and ground state.", "r²SCAN+U can choose the wrong magnetic order, or give one to a crystal that really has none."], "values": {"band_gap_eV": 5.21, "gap_type": "indirect", "least_direct_gap_eV": 5.25, "sizes_of_the_largest_moments_within_atomic_spheres_μB": {"Ni": 1.71}}, "structure": {"cell": {"a": 5.405, "c": 12.856}, "sites": [["Lu", "6c", 0, 0, 0.2668], ["Ni", "3a", 0, 0, 0], ["Ge", "3b", 0, 0, 0.5], ["O", "18f", 0.0283, 0.4126, 0.2522]], "relaxed_in": "r²SCAN+U (U = 2.4 eV on Ni)", "starting_structure": "a calculated one from the Alexandria database"}, "ground_state": {"method": "r²SCAN+U", "program": "dft", "energy_above_hull_meV_per_atom": 99, "band_gap_eV": 4.03, "magnetic_order": "antiferromagnetic"}, "run_times": {"this_property": ["HSE06 single point with band energies (20 atoms, 24 k-points, bands at 7 k-points, spin-polarised): 2.2 min on 16 vCPUs (Intel Xeon)."]}}